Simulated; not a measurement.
{"material": "P4₁32 Nb₃Al₂C(100) on Pm-3m MgPd(100)", "family": "joints between two conductors", "design": {"substrate": "MgPd", "film": "Nb3Al2C", "fit": 1}, "method": "One abrupt interface between two stoichiometric slabs in vacuum, at 0 K, with the film strained to the substrate. Indices are on the axes of each space group's standard setting. Each crystal was relaxed beforehand in r²SCAN+rVV10 in VASP. The learned potential PET-MAD ranked its faces and endings, and with D3 chose the arrangement, and but for magnetic metals and some other magnets set the film's thinning and inner displacements and each slab's far face, which DFT holds as they are. r²SCAN+rVV10 in our DFT code (PAW, 480 eV, dipole correction) relaxed up to 6 Å on each side of the interface, and the same atoms of each slab alone, for up to three pairs of endings. The values are those of the pair with the highest work of separation less the cost of its two cuts, which is the potential's less what the bare slabs gain in DFT.", "check_against_measurements": {"summary": "The works were compared with published values for 30 pairs. The 6 pairs of solid elements, whose values rest on estimated surface energies, were 0.27 J/m² off (root mean square), but the 24 of a metal on a carbide, nitride or boride, mostly measured as liquid drops and then raised by 28% (the median by which the solid metals' calculated surface energies exceed their liquids' measured surface tensions), were 1.3 J/m² too high on average, and their differences hardly beat predicting none (1.15 against 1.26 J/m²). The work functions of 41 faces, nearly all of elements, were 0.31 eV off, and 0.11 eV too low on average. Works between other compounds, and the distance, are unchecked. About a fifth of the library was added after this comparison: most of its magnets, ordered alloys and semimetals, every crystal of over 24 atoms, and those with Pr, Nd or a noble gas.", "properties": {"work of separation": {"bar": "missed, with an error in a change of 1.18 J/m², against a bar of 0.45 and 1.44 for predicting no change", "least_change_taken_as_resolved": "1.45 J/m²"}, "contact potential": {"bar": "missed, with an error in a change of 0.41 eV, against a bar of 0.30 and 0.82 for predicting no change", "least_change_taken_as_resolved": "0.45 eV"}}}, "warnings": ["Nothing tests how far the two crystals would react in time, or whether this interface could be grown. Other faces, endings or oxygen contents can give very different values."], "caution": "Some of these results are doubtful; see the notes after them.", "substrate": {"formula": "MgPd", "space_group": "Pm-3m", "lattice_lengths_A": [3.142, 3.142, 3.142], "face": "(100)", "cells_in_the_ending": 1, "outer_planes_before_relaxing": "Pd, Mg at 1.6 Å", "on_the_relaxed_bare_face": "each element's outermost atom lies at a depth of 0.0 Å for Pd and 1.4 Å for Mg", "bare_work_function_eV": 4.57}, "film": {"formula": "Nb3Al2C", "space_group": "P4_132", "lattice_lengths_A": [7.081, 7.081, 7.081], "face": "(100)", "cells_in_the_ending": 1, "outer_planes_before_relaxing": "NbC, NbAl at 0.5 Å, NbAl at 1.3 Å, NbC at 1.8 Å", "on_the_relaxed_bare_face": "each element's outermost atom lies at a depth of 0.0 Å for C, 0.0 Å for Nb and 0.2 Å for Al", "note": "The lattice lengths are the unstrained crystal's, and the bare levels the strained film's.", "bare_work_function_eV": 4.13}, "fit": "1 cell of Nb₃Al₂C(100) on 5 of MgPd(100), with [001] along [012], in 49.4 Å² and 82 atoms; the film is strained by −0.8% and −0.8% in the plane and +0.6% along its normal", "values": {"work_of_separation_J_per_m2": 4.21, "shortest_distance_across_A": 2.07, "contact_potential_eV": -0.44}, "standard_errors": {"work_of_separation_J_per_m2": 0.06, "contact_potential_eV": 0.09, "shortest_distance_across_A": 0.01}, "definitions": {"work_of_separation_J_per_m2": "The energy to part the interface into two relaxed slabs, with the film still strained.", "shortest_distance_across_A": "The shortest distance between an atom of the substrate and one of the film.", "contact_potential_eV": "The film's work function less the substrate's, on the bare faces that join.", "standard_errors": "Rough allowances for tied endings, a field in a slab, charge in r²SCAN's bands or a semimetal's gap on the k-mesh. They aren't statistical, and leave out the method's own error."}, "search": ["the learned potential PET-MAD, with D3's dispersion, relaxed 96 placings of 6 pairs of endings, and has a work of separation of 4.43 J/m² for this one", "MgPd ends, before relaxing and in one cell of its face, in Pd, Mg at 1.6 Å", "Nb₃Al₂C ends, before relaxing and in one cell of its face, in NbC, NbAl at 0.5 Å, NbAl at 1.3 Å, NbC at 1.8 Å", "Nb₃Al₂C is chiral, and the search may have laid it in either hand"], "other_endings": ["in the same DFT with Nb₃Al₂C ending in NbAl, NbC at 0.6 Å, NbAl at 1.0 Å, NbAl at 1.9 Å, which ranks 0.10 J/m² behind: contact potential −0.62 eV and work of separation 4.09 J/m², with a bare work function of 3.95 eV for Nb₃Al₂C and C–Pd nearest across (its joined cell's furthest atom, of Pd, moved 1.65 Å; less sure, for a rearranged joined cell and the start of a reaction or of mixing)", "in the same DFT with Nb₃Al₂C ending in NbAl, NbAl at 0.9 Å, NbC at 1.4 Å, NbAl at 1.9 Å, which ranks 0.31 J/m² behind: contact potential −0.44 eV and work of separation 3.90 J/m², with a bare work function of 4.14 eV for Nb₃Al₂C and Al–Pd nearest across (its joined cell's furthest atom, of Pd, moved 0.90 Å)", "another pair of endings ties with the first, in this ranking or in the potential's alone, so its values could have come first"], "bonding": "shortest distance across 2.07 Å (C–Pd, the film's atom first); contacts within 1.17 times their covalent radii and 0.7 Å of both atoms' shortest: C–Pd 6.1 per nm² at 2.07–2.38 Å, Al–Pd 16.2 per nm² at 2.55–2.74 Å, Nb–Pd 26.3 per nm² at 2.71–3.18 Å, Al–Mg 2.0 per nm² at 2.94 Å, Nb–Mg 4.1 per nm² at 3.09–3.20 Å", "structure": {"cell_A": [[3.142, 6.284, 0.0], [-6.284, 3.142, 0.0], [0.0, 0.0, 38.4]], "symbols": "Mg Pd Mg Pd Mg Pd Mg Pd Mg Pd Mg Pd Mg Pd Mg Pd Mg Pd Mg Pd Mg Pd Mg Pd Mg Pd Mg Pd Mg Pd Mg Pd Mg Pd Mg Pd Mg Pd Mg Pd Al Nb Nb Al Nb C Al Nb Nb Al Nb C Al Nb Nb Al Nb C Al Nb Nb Al Nb C Al Nb Nb Al Nb C Al Nb Nb Al Nb C Al Nb Nb Al Nb C", "substrate_atoms": 40, "positions_from_the_learned_potential_A": [[-3.14, 3.14, 7.22], [-1.57, 4.71, 8.68], [-3.14, 3.14, 10.3], [-1.57, 4.71, 11.85], [-3.15, 3.14, 13.42], [-1.59, 4.68, 14.97], [-2.91, 3.01, 16.64], [-1.52, 4.97, 18.22], [-3.14, 6.29, 7.22], [-1.57, 7.86, 8.68], [-3.14, 6.29, 10.3], [-1.57, 7.86, 11.85], [-3.14, 6.27, 13.43], [-1.6, 7.91, 15.0], [-3.17, 6.31, 16.55], [-1.58, 7.91, 17.96], [-0.0, 0.0, 7.22], [-4.71, 4.71, 8.68], [-6.28, 3.14, 10.3], [-4.71, 4.71, 11.85], [-6.27, 3.14, 13.4], [-4.73, 4.67, 15.02], [2.91, 6.3, 16.63], [-4.66, 4.57, 17.87], [-0.0, 3.14, 7.22], [1.57, 4.71, 8.68], [0.0, 3.14, 10.3], [1.57, 4.71, 11.85], [0.02, 3.14, 13.41], [1.59, 4.73, 14.91], [0.07, 3.24, 16.55], [1.66, 4.23, 18.86], [-0.0, 6.29, 7.22], [-1.57, 1.57, 8.68], [0.0, 6.29, 10.3], [-1.57, 1.57, 11.85], [-0.03, 6.3, 13.41], [-1.55, 1.56, 14.9], [-0.02, 6.27, 16.43], [-0.82, 2.24, 18.86], [-2.55, 2.3, 31.18], [2.26, 6.44, 30.96], [0.17, 3.45, 30.43], [-3.16, 6.9, 30.37], [-0.35, 6.35, 29.74], [0.48, 1.44, 29.98], [-2.41, 4.39, 29.58], [-4.78, 2.77, 29.32], [-1.35, 1.7, 28.63], [1.85, 5.07, 28.54], [-4.8, 5.38, 28.14], [-0.33, 7.71, 28.11], [-0.51, 4.29, 27.74], [-2.19, 6.66, 27.55], [-3.2, 3.24, 26.9], [-6.1, 3.16, 26.74], [0.48, 6.66, 26.33], [-3.48, 5.35, 26.35], [-0.6, 2.38, 25.94], [1.77, 4.06, 25.78], [-1.65, 5.07, 25.13], [-1.73, 7.97, 24.96], [-4.5, 4.54, 24.56], [0.45, 5.35, 24.56], [-2.52, 2.48, 24.18], [2.31, 6.4, 24.01], [0.18, 3.52, 23.35], [-3.2, 6.75, 23.18], [-0.36, 6.37, 22.78], [0.47, 1.42, 22.78], [-2.39, 4.39, 22.38], [-4.8, 2.71, 22.21], [-1.38, 1.69, 21.62], [1.85, 5.08, 21.42], [-4.78, 5.37, 21.04], [-0.35, 7.73, 21.04], [-0.52, 4.2, 20.52], [-2.21, 6.64, 20.43], [-3.25, 3.23, 19.85], [-6.12, 3.12, 19.55], [0.45, 6.62, 19.46], [-3.4, 5.38, 19.27]], "relaxed_positions_A": [[-3.14, 3.14, 7.22], [-1.57, 4.71, 8.68], [-3.14, 3.14, 10.3], [-1.57, 4.71, 11.85], [-3.15, 3.14, 13.44], [-1.6, 4.68, 15.0], [-2.91, 3.0, 16.7], [-1.54, 4.98, 18.3], [-3.14, 6.29, 7.22], [-1.57, 7.86, 8.68], [-3.14, 6.29, 10.3], [-1.57, 7.86, 11.85], [-3.15, 6.27, 13.45], [-1.62, 7.91, 15.02], [-3.18, 6.31, 16.59], [-1.6, 7.9, 18.02], [-0.0, 0.0, 7.22], [-4.71, 4.71, 8.68], [-6.28, 3.14, 10.3], [-4.71, 4.71, 11.85], [-6.27, 3.15, 13.41], [-4.73, 4.66, 15.04], [2.9, 6.3, 16.7], [-4.65, 4.55, 17.91], [-0.0, 3.14, 7.22], [1.57, 4.71, 8.68], [0.0, 3.14, 10.3], [1.57, 4.71, 11.85], [0.02, 3.14, 13.44], [1.58, 4.75, 14.93], [0.08, 3.26, 16.62], [1.66, 4.23, 18.92], [-0.0, 6.29, 7.22], [-1.57, 1.57, 8.68], [0.0, 6.29, 10.3], [-1.57, 1.57, 11.85], [-0.03, 6.3, 13.43], [-1.55, 1.56, 14.93], [-0.05, 6.27, 16.47], [-0.79, 2.27, 18.92], [-2.54, 2.3, 31.25], [2.27, 6.43, 31.03], [0.19, 3.44, 30.5], [-3.15, 6.89, 30.45], [-0.33, 6.34, 29.81], [0.49, 1.43, 30.06], [-2.4, 4.39, 29.66], [-4.76, 2.77, 29.4], [-1.33, 1.69, 28.7], [1.86, 5.06, 28.61], [-4.79, 5.38, 28.21], [-0.31, 7.71, 28.19], [-0.5, 4.28, 27.81], [-2.18, 6.66, 27.63], [-3.19, 3.24, 26.98], [-6.09, 3.15, 26.81], [0.49, 6.65, 26.41], [-3.47, 5.34, 26.42], [-0.59, 2.38, 26.01], [1.79, 4.05, 25.85], [-1.64, 5.06, 25.21], [-1.72, 7.97, 25.03], [-4.5, 4.54, 24.64], [0.47, 5.34, 24.63], [-2.5, 2.47, 24.24], [2.32, 6.38, 24.08], [0.19, 3.52, 23.43], [-3.18, 6.74, 23.24], [-0.33, 6.37, 22.83], [0.49, 1.4, 22.85], [-2.38, 4.38, 22.44], [-4.78, 2.71, 22.28], [-1.34, 1.68, 21.68], [1.85, 5.07, 21.5], [-4.76, 5.36, 21.1], [-0.33, 7.73, 21.08], [-0.5, 4.19, 20.59], [-2.21, 6.7, 20.46], [-3.23, 3.21, 19.87], [-6.12, 3.14, 19.61], [0.47, 6.59, 19.51], [-3.41, 5.37, 19.35]], "largest_force_eV_per_A": 0.019}, "notes_on_the_results": {"warnings": ["The joined cell has rearranged, moving an atom of Pd in MgPd by 1.3 Å, and another search could end elsewhere."]}, "run_times": ["structure search with the learned potential PET-MAD and D3 (82 atoms): 266 s on 16 vCPUs (AMD EPYC).", "r²SCAN+rVV10 relaxation of a slab in our DFT code, 7 runs (40 to 82 atoms): 29 to 124 s each on 16 vCPUs (AMD EPYC).", "r²SCAN+rVV10 single point of a slab in our DFT code, 7 runs (40 to 82 atoms): 47 to 255 s each on 16 vCPUs (AMD EPYC)."]}